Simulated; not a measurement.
{"formula": "Sr2Au12Zn5", "space_group": "R-3m", "property": "electric field gradients and quadrupole couplings", "method": {"name": "r²SCAN", "program": "dft", "known_error": "These runs use's own PAW data, which differ from the ground state's."}, "notes": ["The gradients are for atoms at rest. Vzz is the tensor's principal value of largest size. A coupling is the size of eQVzz/h, for the isotope's tabulated quadrupole moment Q (Stone, IAEA, INDC(NDS)-0833, 2021). A site's number counts its element's sites in the structure's order.", "Spin–orbit coupling is left out, which can move the gradients at and beside Au. In our tests it moved some heavy elements' by next to nothing, and Bi's in Bi₂Se₃ by over half."], "caution": "Some of these results are doubtful; see the notes after them.", "structure": {"cell": {"a": 9.444, "c": 13.942}, "sites": [["Sr", "6c", 0, 0, 0.352], ["Au", "18f", 0.3022, 0, 0], ["Au", "18h", 0.1543, 0.8457, 0.1811], ["Zn", "6c", 0, 0, 0.0958], ["Zn", "9d", 0.5, 0, 0.5]], "relaxed_in": "r²SCAN", "starting_structure": "a calculated one from the Alexandria database"}, "values": {"sites": {"Sr": {"Vzz_1e21_V_per_m2": 5.16, "asymmetry": 0.0, "isotope": "87Sr", "quadrupole_coupling_size_MHz": 38.0, "highest_NQR_line_MHz": 6.34}, "Au1": {"Vzz_1e21_V_per_m2": -12.2, "asymmetry": 0.01, "Vzz_axis": "along c", "isotope": "197Au", "quadrupole_coupling_size_MHz": 161, "highest_NQR_line_MHz": 80.6}, "Au2": {"Vzz_1e21_V_per_m2": 18.7, "asymmetry": 0.42, "Vzz_axis": "at 64° to its shortest bond (to Zn)", "isotope": "197Au", "quadrupole_coupling_size_MHz": 247, "highest_NQR_line_MHz": 127}, "Zn1": {"Vzz_1e21_V_per_m2": 0.23, "asymmetry": 0.0, "isotope": "67Zn", "quadrupole_coupling_size_MHz": 0.684, "highest_NQR_line_MHz": 0.205}, "Zn2": {"Vzz_1e21_V_per_m2": -4.04, "asymmetry": 0.64, "isotope": "67Zn", "quadrupole_coupling_size_MHz": 11.9, "highest_NQR_line_MHz": 3.35}}}, "ground_state": {"method": "r²SCAN", "program": "dft", "energy_above_hull_meV_per_atom": 33, "magnetic_order": "none"}, "notes_on_the_results": {"notes": ["By Löwdin's projections in the DFT code, Au1's d orbitals hold 9.76 electrons, and dxy + dx²−y² − (dxz + dyz)/2 − dz² is +0.02, with z along the axis of Vzz; Au2's d orbitals hold 9.75 electrons, and dxy + dx²−y² − (dxz + dyz)/2 − dz² is −0.01, with z along the axis of Vzz. These counts move charge from anions to cations, so they compare only between sites with like neighbours, and to about 0.03 electron. A positive imbalance makes Vzz more positive, but uneven p orbitals, which aren't counted, often outweigh it.", "The gradient at Au1 and Au2 is less sure than the known error says. Those of linear gold(I) were 11 to 38% too small, and those of square-planar gold(III) up to 1.9 mm/s off, most of all where the measured one is near zero.", "At Sr, Zn1 and Zn2, a coarser mesh of k-points may change the gradient by up to a quarter, or by 0.04 × 10²¹ V/m² where it is small."]}, "run_times": {"this_property": ["r²SCAN single point with electric field gradients (19 atoms, 9×9×9 k-mesh): 2.0 min on 4 vCPUs (Intel Xeon).", "r²SCAN single point with electric field gradients on a coarser k-mesh as a check (19 atoms, 7×7×7 k-mesh): 65 s on 4 vCPUs (Intel Xeon).", "r²SCAN single point (19 atoms, 7×7×7 k-mesh): 45 s on 16 vCPUs (Intel Xeon).", "Together these used 24 vCPU-minutes."]}}